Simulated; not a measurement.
{"material": "amorphous Ca₀.₆Si₀.₄O₁.₄ on monolayer WSe₂", "family": "amorphous insulators on monolayer channels", "design": {"channel": "WSe2", "host": "Ca", "guest": "Si", "share": 0.4, "nitrogen": 0}, "what": "one periodic stack of amorphous Ca₀.₆Si₀.₄O₁.₄ and monolayer WSe₂, with two interfaces", "formula": "Ca33W12H8O81Se24Si22", "method": "A stack is periodic, with one perfect trigonal prismatic sheet of 12 formula units between the two faces of a film of the insulator. The film was melted and quenched alone by the learned potential PET-MAD, with every mass set to 25 u, and four hydrogens on each face, which extra anions balance (two H₂O in an oxide). Restraints kept it within 21 Å, the anions apart, and each hydrogen on an anion near its face. That potential, with D3's dispersion, laid the sheet on the film and set the stack's height. Then r²SCAN+rVV10 relaxed its atoms for up to about eight steps at Γ, and r²SCAN at one other k-point lined up the sheet and the film's middle by the potentials at their atoms. The insulator's edges are medians over 6 cells of the glass alone, which PET-MAD quenched and r²SCAN relaxed. They are from PBE0 with 1/ε∞ of exact exchange, in one snapshot of PET-MAD's zero-point and 300 K vibrations. The sheet is cut from the 2H crystal, as r²SCAN+rVV10 relaxes that. Its edges are the free sheet's in HSE06, each moved as spin–orbit coupling moves r²SCAN's. The code is our DFT code, but for the crystal, the spin–orbit shifts and the glass's ε∞, which are VASP's.", "check_against_measurements": {"summary": "This method failed its check, against 20 barriers for holes by photoemission on MoS₂ and WS₂ of one or more layers. A change of insulator was 1.31 eV off (root mean square), where 0.5 was allowed and predicting no change gives 1.28. The values were 1.0 eV off, and the worst, one each of TiO₂ and ZnO, 2.5 eV. Three changes of channel on silica were 0.95 eV off, against 0.57. Six conduction edges by internal photoemission were from 0.4 eV too low to 1.4 eV too high. These figures are from before hydrogen was tethered to the anions in the melt. The channel's gap, which the barrier for electrons subtracts, is unchecked, as are the density, the permittivity and the bonds.", "properties": {}}, "caveats": ["The barriers rest on the dipoles of the film's faces, which the potential and the assumed amount of hydrogen set, and the standard errors leave that out. The potential feels no long-range field, and nothing keeps a film unpolarised. So a stack's barriers are for the film's middle, between faces whose own can differ by 2 eV. An insulator that is grown on a sheet may meet it quite differently, and its screening of the sheet's gap isn't included.", "A stack has a gap if r²SCAN gives it over 0.3 eV at its one k-point. The others are averaged in, and the mean is unsound if they are the majority.", "By our own rule, a cell is partly crystallised if its cations' strongest Bragg peak is over half a perfect crystal's. Glassy ones have 0.15 to 0.4 of it, and some lie between.", "The hybrid's gaps of these glasses can miss those of real films by about 2 eV either way. Silica's is 9.9 eV against a measured 8.9 (Afanas'ev and Stesmans, 2000).", "The quick quench leaves defects in some films, such as molecules of water, or silicon with under four anions."], "this_stack": {"electron_barrier_ev": 2.566, "hole_barrier_ev": 2.446, "r2scan_gap_at_one_k_point_ev": 2.24}, "mean_of_all_stacks": {"electron_barrier_ev": 2.675, "hole_barrier_ev": 2.337, "percent_with_a_gap": 100.0}, "partly_crystallised": false, "strongest_bragg_peak_of_the_cations": 0.142, "closest_pair_across_without_hydrogen": {"atoms": "Se–O", "angstrom": 3.11}, "hydrogens_on_no_anion": 0, "quench_ps": 14.7, "structure_from_learned_potential": {"lattice_angstrom": [[11.424, 0.0, 0.0], [-5.712, 9.894, 0.0], [0.0, 0.0, 27.045]], "sites_fractional": [["W", 0.1782, 0.6799, 0.0599], ["Se", 0.8448, 0.3481, 0.9973], ["Se", 0.8443, 0.3469, 0.1206], ["W", 0.3453, 0.014, 0.0601], ["Se", 0.0117, 0.6801, 0.9984], ["Se", 0.0107, 0.6793, 0.1211], ["W", 0.1784, 0.1813, 0.0594], ["Se", 0.8451, 0.8463, 0.9978], ["Se", 0.8432, 0.8464, 0.1203], ["W", 0.3447, 0.5134, 0.0591], ["Se", 0.011, 0.1811, 0.9984], ["Se", 0.0113, 0.1816, 0.1203], ["W", 0.5111, 0.8458, 0.0588], ["Se", 0.1783, 0.5146, 0.9975], ["Se", 0.1785, 0.5133, 0.1209], ["W", 0.511, 0.3469, 0.0592], ["Se", 0.1782, 0.0127, 0.9986], ["Se", 0.1772, 0.014, 0.1211], ["W", 0.6769, 0.6788, 0.059], ["Se", 0.3441, 0.3462, 0.9975], ["Se", 0.3445, 0.3472, 0.1209], ["W", 0.8455, 0.014, 0.0589], ["Se", 0.5112, 0.6795, 0.9973], ["Se", 0.5112, 0.6803, 0.1206], ["W", 0.6774, 0.1824, 0.0586], ["Se", 0.3446, 0.8472, 0.9989], ["Se", 0.3457, 0.8468, 0.1211], ["W", 0.8437, 0.5131, 0.0593], ["Se", 0.5093, 0.1796, 0.9974], ["Se", 0.5117, 0.1811, 0.121], ["W", 0.0109, 0.846, 0.0596], ["Se", 0.6779, 0.513, 0.9973], ["Se", 0.6772, 0.5133, 0.121], ["W", 0.0114, 0.3485, 0.0591], ["Se", 0.6782, 0.0139, 0.9975], ["Se", 0.6786, 0.0152, 0.1184], ["O", 0.9564, 0.701, 0.5274], ["O", 0.7025, 0.5046, 0.3657], ["O", 0.6869, 0.7491, 0.6487], ["O", 0.5228, 0.6812, 0.4644], ["Ca", 0.5804, 0.8994, 0.4971], ["O", 0.1097, 0.9074, 0.7064], ["O", 0.003, 0.915, 0.6212], ["Ca", 0.4523, 0.5342, 0.792], ["O", 0.4633, 0.9551, 0.4355], ["O", 0.8208, 0.3986, 0.7796], ["Ca", 0.8048, 0.2237, 0.6428], ["O", 0.2409, 0.8222, 0.3187], ["O", 0.3068, 0.173, 0.3754], ["Ca", 0.5402, 0.2981, 0.3747], ["O", 0.4183, 0.9355, 0.6867], ["Si", 0.9616, 0.1993, 0.5302], ["O", 0.7557, 0.665, 0.4488], ["O", 0.8972, 0.7271, 0.763], ["O", 0.8034, 0.0512, 0.2997], ["O", 0.2928, 0.5597, 0.8451], ["Ca", 0.7746, 0.525, 0.8313], ["O", 0.781, 0.5773, 0.6459], ["O", 0.9463, 0.7018, 0.3842], ["Ca", 0.7974, 0.494, 0.4958], ["O", 0.0608, 0.5511, 0.3554], ["Si", 0.7858, 0.9577, 0.2511], ["Ca", 0.6731, 0.5966, 0.2891], ["O", 0.7937, 0.1193, 0.539], ["O", 0.1628, 0.8217, 0.2273], ["Ca", 0.3112, 0.3068, 0.6815], ["Ca", 0.1853, 0.9958, 0.8594], ["Ca", 0.6216, 0.383, 0.6024], ["Ca", 0.2235, 0.158, 0.5585], ["Ca", 0.4398, 0.1151, 0.48], ["O", 0.7348, 0.8097, 0.5206], ["Ca", 0.3381, 0.0057, 0.7463], ["O", 0.6843, 0.6863, 0.8166], ["O", 0.5648, 0.3912, 0.8049], ["Ca", 0.9692, 0.8974, 0.4883], ["O", 0.5314, 0.3424, 0.4545], ["Ca", 0.1499, 0.9438, 0.3786], ["Ca", 0.1502, 0.3175, 0.8522], ["O", 0.5317, 0.7923, 0.7098], ["O", 0.1563, 0.8349, 0.7896], ["O", 0.3922, 0.0493, 0.2662], ["Si", 0.6834, 0.8596, 0.6875], ["O", 0.413, 0.2299, 0.7369], ["O", 0.4061, 0.5795, 0.2409], ["O", 0.1279, 0.1408, 0.8955], ["Si", 0.3001, 0.7103, 0.5805], ["Si", 0.1481, 0.469, 0.3652], ["O", 0.205, 0.7719, 0.5928], ["Ca", 0.0077, 0.2314, 0.2723], ["O", 0.54, 0.3578, 0.286], ["O", 0.8704, 0.6213, 0.2496], ["Si", 0.1885, 0.5135, 0.7129], ["Si", 0.5917, 0.0164, 0.3974], ["Ca", 0.9511, 0.1027, 0.7501], ["O", 0.0151, 0.2768, 0.4792], ["O", 0.2927, 0.4669, 0.7288], ["Ca", 0.5792, 0.0467, 0.2926], ["Ca", 0.9784, 0.8627, 0.2301], ["Ca", 0.178, 0.7988, 0.5062], ["Ca", 0.8613, 0.2723, 0.4217], ["O", 0.0043, 0.2977, 0.5807], ["O", 0.8771, 0.2497, 0.7191], ["O", 0.9267, 0.0452, 0.2214], ["O", 0.956, 0.5677, 0.873], ["O", 0.7489, 0.7457, 0.3558], ["Ca", 0.6454, 0.354, 0.725], ["O", 0.969, 0.2693, 0.8072], ["Ca", 0.0722, 0.6282, 0.2722], ["O", 0.5898, 0.5306, 0.5209], ["O", 0.4157, 0.7544, 0.6233], ["Si", 0.7817, 0.6511, 0.3887], ["O", 0.7597, 0.807, 0.2549], ["Si", 0.7028, 0.1988, 0.5322], ["O", 0.6428, 0.9509, 0.2291], ["O", 0.7217, 0.0301, 0.4274], ["Ca", 0.987, 0.7125, 0.6085], ["Ca", 0.1499, 0.6568, 0.8286], ["Ca", 0.8295, 0.9285, 0.591], ["O", 0.6558, 0.6041, 0.727], ["O", 0.1396, 0.9768, 0.2912], ["O", 0.3106, 0.3116, 0.8112], ["O", 0.0072, 0.0017, 0.4141], ["O", 0.2277, 0.525, 0.4156], ["O", 0.7752, 0.8682, 0.7368], ["Si", 0.4149, 0.2599, 0.7973], ["O", 0.1137, 0.4427, 0.6601], ["O", 0.0492, 0.3088, 0.36], ["O", 0.3622, 0.7564, 0.5257], ["Si", 0.4687, 0.3751, 0.5016], ["O", 0.4561, 0.2709, 0.5456], ["O", 0.2714, 0.5421, 0.3236], ["Si", 0.1117, 0.0115, 0.6621], ["Si", 0.2424, 0.9193, 0.2737], ["O", 0.0743, 0.4906, 0.7543], ["O", 0.7475, 0.9969, 0.6575], ["O", 0.2345, 0.3292, 0.2685], ["O", 0.3195, 0.3535, 0.4922], ["Si", 0.0256, 0.6222, 0.4036], ["Si", 0.2578, 0.4792, 0.2669], ["Si", 0.6465, 0.674, 0.4882], ["O", 0.0391, 0.9834, 0.7912], ["O", 0.213, 0.0059, 0.4982], ["Ca", 0.4389, 0.0562, 0.62], ["O", 0.9986, 0.0817, 0.5388], ["O", 0.2165, 0.5432, 0.5735], ["Si", 0.405, 0.7917, 0.6811], ["O", 0.9347, 0.4982, 0.4388], ["O", 0.5537, 0.073, 0.5464], ["O", 0.119, 0.4672, 0.2463], ["O", 0.2428, 0.3376, 0.606], ["Ca", 0.1675, 0.2203, 0.4247], ["O", 0.6323, 0.1598, 0.37], ["O", 0.2072, 0.8192, 0.8885], ["O", 0.2628, 0.09, 0.6376], ["O", 0.7701, 0.3344, 0.5655], ["O", 0.5211, 0.4669, 0.6523], ["Ca", 0.3135, 0.1981, 0.2934], ["O", 0.1633, 0.7478, 0.4243], ["O", 0.3812, 0.1175, 0.8217], ["Si", 0.9257, 0.3471, 0.767], ["O", 0.5481, 0.9043, 0.3533], ["Ca", 0.3024, 0.5409, 0.4905], ["O", 0.6164, 0.2348, 0.6558], ["O", 0.703, 0.2454, 0.4766], ["O", 0.2655, 0.6778, 0.7059], ["Si", 0.048, 0.8649, 0.7633], ["Si", 0.7548, 0.7291, 0.7646], ["Si", 0.6598, 0.5982, 0.6656], ["O", 0.0837, 0.1222, 0.6874], ["Ca", 0.3394, 0.7571, 0.3796], ["Ca", 0.8186, 0.955, 0.3728], ["Si", 0.1502, 0.4029, 0.6064], ["H", 0.8403, 0.5711, 0.2191], ["H", 0.5554, 0.318, 0.2572], ["H", 0.4412, 0.6755, 0.2415], ["H", 0.6231, 0.9326, 0.1943], ["H", 0.3394, 0.6058, 0.8748], ["H", 0.9973, 0.6316, 0.8996], ["H", 0.0647, 0.1071, 0.9224], ["H", 0.2552, 0.826, 0.9184]]}, "structure_after_r2scan": {"lattice_angstrom": [[11.424, 0.0, 0.0], [-5.712, 9.894, 0.0], [0.0, 0.0, 27.045]], "sites_fractional": [["W", 0.2302, 0.7272, 0.0573], ["Se", 0.8975, 0.3942, 0.9951], ["Se", 0.897, 0.3943, 0.119], ["W", 0.3973, 0.0609, 0.0577], ["Se", 0.0637, 0.7264, 0.9953], ["Se", 0.0629, 0.7263, 0.1189], ["W", 0.2303, 0.2273, 0.057], ["Se", 0.8975, 0.8937, 0.9951], ["Se", 0.8974, 0.8934, 0.1178], ["W", 0.3966, 0.5607, 0.0572], ["Se", 0.0649, 0.2297, 0.9953], ["Se", 0.0641, 0.2278, 0.1191], ["W", 0.565, 0.8947, 0.0573], ["Se", 0.2304, 0.5611, 0.9953], ["Se", 0.2304, 0.5609, 0.1192], ["W", 0.5631, 0.3936, 0.0571], ["Se", 0.2319, 0.0609, 0.9953], ["Se", 0.2298, 0.0605, 0.1192], ["W", 0.7301, 0.7266, 0.0567], ["Se", 0.3967, 0.3941, 0.9952], ["Se", 0.3965, 0.3938, 0.1191], ["W", 0.8986, 0.062, 0.0567], ["Se", 0.5633, 0.7274, 0.9953], ["Se", 0.5641, 0.7268, 0.1188], ["W", 0.7307, 0.2279, 0.0568], ["Se", 0.3981, 0.8948, 0.9962], ["Se", 0.3972, 0.8937, 0.1194], ["W", 0.8968, 0.5604, 0.0569], ["Se", 0.5631, 0.2269, 0.9954], ["Se", 0.5645, 0.2279, 0.1191], ["W", 0.0648, 0.8934, 0.0567], ["Se", 0.7299, 0.5598, 0.995], ["Se", 0.7301, 0.5605, 0.1187], ["W", 0.064, 0.3948, 0.0574], ["Se", 0.7311, 0.0612, 0.9951], ["Se", 0.7334, 0.0631, 0.1182], ["O", 0.9516, 0.6953, 0.5272], ["O", 0.7188, 0.5118, 0.3671], ["O", 0.6698, 0.7281, 0.6491], ["O", 0.5102, 0.6743, 0.4618], ["Ca", 0.5686, 0.892, 0.4957], ["O", 0.1001, 0.8928, 0.7071], ["O", 0.9861, 0.8942, 0.6226], ["Ca", 0.4346, 0.5126, 0.7959], ["O", 0.4475, 0.9448, 0.434], ["O", 0.8027, 0.3757, 0.7819], ["Ca", 0.785, 0.2012, 0.6448], ["O", 0.2218, 0.8259, 0.3247], ["O", 0.3012, 0.1825, 0.3744], ["Ca", 0.5376, 0.3044, 0.3741], ["O", 0.4041, 0.9142, 0.6895], ["Si", 0.9466, 0.188, 0.5325], ["O", 0.75, 0.666, 0.4486], ["O", 0.8873, 0.7108, 0.7644], ["O", 0.7803, 0.0442, 0.2945], ["O", 0.2726, 0.5345, 0.848], ["Ca", 0.7614, 0.5075, 0.8324], ["O", 0.7657, 0.558, 0.6431], ["O", 0.965, 0.7049, 0.399], ["Ca", 0.7858, 0.4869, 0.4987], ["O", 0.06, 0.5473, 0.3602], ["Si", 0.7637, 0.9479, 0.2471], ["Ca", 0.6782, 0.6012, 0.2936], ["O", 0.7778, 0.1067, 0.5398], ["O", 0.1505, 0.8211, 0.232], ["Ca", 0.2951, 0.2886, 0.6824], ["Ca", 0.171, 0.9719, 0.8605], ["Ca", 0.6007, 0.3575, 0.6043], ["Ca", 0.2144, 0.1547, 0.5581], ["Ca", 0.4332, 0.1142, 0.4783], ["O", 0.7219, 0.8057, 0.5191], ["Ca", 0.3276, 0.9903, 0.7486], ["O", 0.67, 0.6677, 0.8162], ["O", 0.5498, 0.3734, 0.8074], ["Ca", 0.9606, 0.8943, 0.4871], ["O", 0.5176, 0.3409, 0.4534], ["Ca", 0.1462, 0.9597, 0.3802], ["Ca", 0.1287, 0.2896, 0.8562], ["O", 0.5209, 0.7737, 0.7131], ["O", 0.1457, 0.821, 0.7908], ["O", 0.3778, 0.0502, 0.2696], ["Si", 0.6697, 0.8393, 0.6882], ["O", 0.3937, 0.213, 0.7403], ["O", 0.3725, 0.5795, 0.2308], ["O", 0.0864, 0.0979, 0.8971], ["Si", 0.2885, 0.6952, 0.5834], ["Si", 0.1301, 0.4467, 0.36], ["O", 0.2005, 0.7659, 0.5957], ["Ca", 0.9821, 0.2265, 0.2646], ["O", 0.5273, 0.368, 0.2888], ["O", 0.8632, 0.621, 0.2508], ["Si", 0.1738, 0.4942, 0.7165], ["Si", 0.5737, 0.0049, 0.3949], ["Ca", 0.9383, 0.0847, 0.7511], ["O", 0.9991, 0.2671, 0.4816], ["O", 0.273, 0.441, 0.7325], ["Ca", 0.5648, 0.0409, 0.2903], ["Ca", 0.9656, 0.8615, 0.2329], ["Ca", 0.1757, 0.7985, 0.5102], ["Ca", 0.8435, 0.2551, 0.423], ["O", 0.9874, 0.2844, 0.5835], ["O", 0.863, 0.2301, 0.7205], ["O", 0.9045, 0.0342, 0.2171], ["O", 0.9495, 0.5721, 0.8731], ["O", 0.7902, 0.761, 0.3549], ["Ca", 0.6265, 0.3337, 0.7271], ["O", 0.9519, 0.2482, 0.8094], ["Ca", 0.0598, 0.6272, 0.2765], ["O", 0.5824, 0.5288, 0.5198], ["O", 0.3934, 0.7228, 0.629], ["Si", 0.8005, 0.6574, 0.3916], ["O", 0.7405, 0.7988, 0.2542], ["Si", 0.6866, 0.1859, 0.5334], ["O", 0.6202, 0.9373, 0.2237], ["O", 0.7051, 0.0164, 0.4236], ["Ca", 0.9743, 0.6949, 0.6084], ["Ca", 0.1402, 0.6407, 0.8281], ["Ca", 0.8157, 0.9115, 0.5913], ["O", 0.6495, 0.5841, 0.7269], ["O", 0.126, 0.9818, 0.2931], ["O", 0.2964, 0.2912, 0.8183], ["O", 0.0025, 0.0116, 0.4153], ["O", 0.2129, 0.4646, 0.4092], ["O", 0.7654, 0.849, 0.7363], ["Si", 0.3999, 0.2413, 0.801], ["O", 0.1049, 0.436, 0.6619], ["O", 0.0151, 0.2935, 0.3493], ["O", 0.3597, 0.7486, 0.5305], ["Si", 0.4577, 0.375, 0.5013], ["O", 0.4447, 0.267, 0.5438], ["O", 0.2492, 0.5323, 0.3173], ["Si", 0.0974, 0.9938, 0.6622], ["Si", 0.228, 0.9217, 0.2779], ["O", 0.0562, 0.4695, 0.7566], ["O", 0.7305, 0.976, 0.6578], ["O", 0.2108, 0.3241, 0.2596], ["O", 0.3097, 0.3581, 0.4945], ["Si", 0.0243, 0.6017, 0.4129], ["Si", 0.2315, 0.4734, 0.2595], ["Si", 0.6352, 0.6699, 0.4864], ["O", 0.0278, 0.9678, 0.7918], ["O", 0.2033, 0.0014, 0.4946], ["Ca", 0.4174, 0.0285, 0.6216], ["O", 0.9862, 0.0719, 0.5409], ["O", 0.196, 0.5298, 0.5732], ["Si", 0.3905, 0.7699, 0.686], ["O", 0.9121, 0.4726, 0.4408], ["O", 0.5365, 0.0623, 0.548], ["O", 0.0904, 0.4621, 0.242], ["O", 0.2284, 0.3268, 0.6077], ["Ca", 0.168, 0.2336, 0.4265], ["O", 0.6144, 0.1502, 0.3689], ["O", 0.214, 0.8046, 0.8884], ["O", 0.2475, 0.0742, 0.6365], ["O", 0.7552, 0.3218, 0.5666], ["O", 0.5064, 0.4457, 0.6545], ["Ca", 0.3, 0.2059, 0.2925], ["O", 0.1682, 0.69, 0.4395], ["O", 0.3693, 0.099, 0.8246], ["Si", 0.9087, 0.3257, 0.769], ["O", 0.5273, 0.8942, 0.35], ["Ca", 0.2811, 0.5414, 0.4857], ["O", 0.5962, 0.2112, 0.6584], ["O", 0.6828, 0.2288, 0.4774], ["O", 0.256, 0.6601, 0.7148], ["Si", 0.0372, 0.8496, 0.7638], ["Si", 0.7434, 0.7099, 0.7647], ["Si", 0.6466, 0.5782, 0.6654], ["O", 0.0687, 0.1041, 0.6876], ["Ca", 0.3238, 0.7453, 0.3768], ["Ca", 0.8231, 0.9636, 0.3693], ["Si", 0.1355, 0.3918, 0.6076], ["H", 0.835, 0.573, 0.2197], ["H", 0.55, 0.3328, 0.2602], ["H", 0.4156, 0.6734, 0.2399], ["H", 0.5811, 0.8814, 0.1949], ["H", 0.3157, 0.5813, 0.8782], ["H", 0.9973, 0.6325, 0.9], ["H", 0.9934, 0.0423, 0.9068], ["H", 0.2854, 0.8265, 0.9117]]}, "definitions": "The barrier for holes is the channel's valence edge less the insulator's, and that for electrons is the insulator's conduction edge less the channel's. By our own rule, the glass's valence edge passes over one filled level for every 20 anions, which in oxides usually puts it 0.2 to 0.7 eV under the highest, and with nitrogen can put it further. Its conduction edge passes over up to as many empty levels that are spread over fewer than ten atoms.", "run_times": ["r²SCAN and HSE06 on the channel in our DFT code, 2 runs (3 to 12 atoms): 24 to 45 s each on 16 vCPUs (AMD EPYC, Intel Xeon).", "melt, quench and vibrations of the glass with PET-MAD, 6 runs (113 atoms): 1,828 to 2,548 s each on 4 vCPUs (AMD EPYC).", "r²SCAN relaxation of the glass in our DFT code, 6 runs (113 atoms): 233 to 663 s each on 16 vCPUs (AMD EPYC, Intel Xeon).", "levels of the glass in our DFT code, once with HSE06 and twice with dielectric-dependent PBE0, 6 runs (113 atoms): 206 to 513 s each on 16 vCPUs (AMD EPYC, Intel Xeon).", "melt and quench of the film with PET-MAD, 16 runs (144 atoms): 1,176 to 3,022 s each on 4 vCPUs (AMD EPYC, Intel Xeon).", "relaxation of the sheet on the film with PET-MAD and D3, 16 runs (180 atoms): 320 to 656 s each on 4 vCPUs (AMD EPYC, Intel Xeon).", "r²SCAN+rVV10 relaxation of the stack in our DFT code, 16 runs (180 atoms): 82 to 363 s each on 16 vCPUs (AMD EPYC, Intel Xeon)."]}